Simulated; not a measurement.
{"formula": "Y2NiPdO6", "space_group": "P2_1/c", "property": "orbital make-up of the electronic states", "method": {"name": "r²SCAN+U (U = 2.4 eV on Ni), with Löwdin's projections of the states", "program": "our DFT code", "known_error": "In our tests on eleven compounds of Cr to Ni, VASP's U, which acts on other orbitals than our DFT code's, gave the d states 1 to 9 points more of the valence edge, in one made the lowest empty state another band's, and moved the d states' centre up by up to 0.4 eV and the anion's p down by up to 0.6 in the five where those were compared, while another choice of orbitals often changes a share by 10 to 60% of itself."}, "notes": ["Our DFT code projects the states on free atoms' orbitals, made orthogonal by Löwdin's method, and our own script averages over energy, so counts and shares are approximate.", "A shell's centre is the mean energy of the middle 80% of its filled states, over all its element's atoms, and its marks are the means around their 10% and 90% points. Its count includes its share of the bonds, so a formally empty shell has one too.", "What a shell has below the lowest energy that is counted, as in the 2s bands of N, O and F, is left out, so its count can be short.", "Energies are from the valence-band top, and states are counted down to −12 eV. A shell may have gaps between its marks, so its centre is a mean and needn't be a level. Weight in a distant band can pull a mark far out, and the centre too.", "The U lowers the filled states of the shell that it acts on and raises the empty ones, so these figures depend on its size.", "The shares of the highest filled and the lowest empty state are means over any states that are degenerate with them. Those within 0.3 eV can differ, since a flatter band nearby can outweigh that state.", "The rest of the states lies in shells that aren't named, such as most elements' outer s, or in no orbital, as between the atoms. Most metals' empty p shells aren't projected on, so their neighbours' counts and shares take in part of that weight.", "The d shell of Y is wide enough to take in part of the neighbours' states, so its weight in the filled states can be too high.", "The remaining notes are on the crystal's structure and ground state.", "In our tests on oxides of divalent Mn or Ni, the gap in r²SCAN with a U was mostly too narrow, by up to 1.8 eV.", "r²SCAN+U can choose the wrong magnetic order, or give one to a crystal that really has none."], "values": {"filled_shells": {"Y 4d": {"electrons_per_atom": 1.2, "centre_eV": -3.29, "lower_mark_eV": -5.5, "upper_mark_eV": -1.1}, "Ni 3d": {"electrons_per_atom": 8.2, "centre_eV": -2.89, "lower_mark_eV": -5.4, "upper_mark_eV": -0.9}, "Pd 4d": {"electrons_per_atom": 7.9, "centre_eV": -3.81, "lower_mark_eV": -5.9, "upper_mark_eV": -0.6}, "O 2p": {"electrons_per_atom": 5.0, "centre_eV": -2.75, "lower_mark_eV": -5.5, "upper_mark_eV": -0.7}}, "shares_within_0.3_eV_of_the_valence_band_top_percent": {"O 2p": 64, "Pd 4d": 19, "Ni 3d": 12, "Y 4d": 2, "the rest": 3}, "shares_within_0.3_eV_of_the_conduction_band_bottom_percent": {"O 2p": 41, "Pd 4d": 40, "Ni 3d": 7, "Y 4d": 3, "the rest": 9}, "shares_of_the_highest_filled_state_percent": {"O 2p": 63, "Pd 4d": 20, "Ni 3d": 13, "Y 4d": 1, "the rest": 2}, "shares_of_the_lowest_empty_state_percent": {"Pd 4d": 41, "O 2p": 41, "Y 4d": 5, "Ni 3d": 2, "the rest": 12}}, "structure": {"cell": {"a": 5.266, "b": 5.668, "c": 9.22, "beta": 124.71}, "sites": [["Y", "4e", 0.2261, 0.0774, 0.7492], ["Ni", "2a", 0, 0, 0], ["Pd", "2d", 0.5, 0, 0.5], ["O", "4e", 0.1304, 0.1909, 0.442], ["O", "4e", 0.2568, 0.6972, 0.4399], ["O", "4e", 0.371, 0.044, 0.2512]], "relaxed_in": "r²SCAN+U (U = 2.4 eV on Ni)", "starting_structure": "a calculated one from the Alexandria database"}, "ground_state": {"method": "r²SCAN+U", "program": "our DFT code", "energy_above_hull_meV_per_atom": 4, "magnetic_order": "antiferromagnetic"}, "run_times": {"this_property": ["Our DFT code, r²SCAN+U single point with density of states (40 atoms, 45 k-points, 490-point k-mesh for the density of states, spin-polarised): 2.5 min on 16 vCPUs (AMD EPYC)."]}}